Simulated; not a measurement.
{"formula": "Ga3AlP4", "space_group": "P-43m", "property": "point defect", "of": {"defect": "Ga on Al's site"}, "method": {"name": "r²SCAN supercell at one k-point, searched from several starting structures in PBEsol, corrected for its size, and set against HSE06's band edges, with the energies of the states that are stable or nearly so from a larger supercell of 96 atoms", "program": "VASP 6.6.1, with our DFT code for the band edges and the permittivity, and pydefect 0.10.1 for the correction", "known_error": "This sort of defect wasn't checked systematically, but donors' levels deeper than 0.1 eV were 0.4 eV from measured ones on average, and anion vacancies' 0.6 eV; formation energies were 0.5 eV off for Schottky and Frenkel pairs, nearly all in halides, and a like calculation of neutral oxygen vacancies was 0.8 eV off; those tests had no larger supercell."}, "notes": ["An electron that might trap itself beside it wasn't sought. Only the nearest neighbours are listed, so longer bonds may be left out.", "The remaining notes are on the crystal's structure and ground state.", "The gap in r²SCAN is typically 20 to 30% too narrow, by our tests."], "caution": "Some of these results are doubtful; see the notes after them.", "values": {"host_band_gap_eV": 2.29, "stable_charges": [0], "transition_levels": [], "formation_energy_with_fermi_level_at_valence_band_top_eV": {"0": -0.02}, "formation_energy_with_fermi_level_in_mid_gap_eV": -0.02, "growth_for_these_energies": {"favours_the_defect": "most", "chemical_potentials_from_elements_at_0_K_eV": {"Ga": 0.0, "Al": -0.44}, "in_equilibrium_with": ["solid GaP from the Materials Project"]}}, "structure": {"cell": {"a": 5.46}, "sites": [["Ga", "3c", 0, 0.5, 0.5], ["Al", "1a", 0, 0, 0], ["P", "4e", 0.25, 0.25, 0.25]], "relaxed_in": "r²SCAN", "starting_structure": "an ordered model of a disordered alloy, made by putting other elements into a structure from the Materials Project or the Crystallography Open Database and relaxing it with the learned potential PET-OMat"}, "ground_state": {"method": "r²SCAN", "program": "our DFT code", "energy_above_hull_meV_per_atom": 3, "magnetic_order": "none"}, "notes_on_the_results": {"notes": ["Charges from +2 to −2 were calculated, in a supercell of 48 atoms whose images lie 9.5 Å apart. There, at one mean-value k-point, away from Γ, VASP relaxed 13 defect structures with PBEsol, and then, with r²SCAN, the best at each charge that the defect held. A relaxation stops, often at its first step in the second functional, once it is predicted to gain under 4 meV more in the first or 8 meV in the second, and that gain is counted. One that runs out of steps may have up to 50 meV left. The size correction (after Kumagai and Oba) uses a static permittivity of 10.9.", "Aligned by the mean electrostatic potential, HSE06's valence-band top lies 0.27 eV below r²SCAN's, and its conduction-band bottom 0.13 eV above r²SCAN's, whose gap is 1.89 eV with the supercell's settings. Unless it is said below, a deep level stays put while those edges move, so its depth changes by that edge's shift.", "With r²SCAN, VASP also relaxed the states that are stable or nearly so in a larger supercell, of 96 atoms whose images lie 13.4 Å apart, and corrected them likewise. That changed their energies by 0.00 eV at 0. The results include those changes, while the structures and any other state's energy are the first cell's. Counting from the valence-band top, the first cell alone gave no level in the gap.", "The defect is neutral at every Fermi level, with no level in the gap.", "At a charge of 0, it has 4 P at 2.37 Å, where Al had 4 P at 2.36 Å.", "These energies put the crystal 3 meV per atom above its competing phases of other formulas, which is within the functional's error, so it is taken as level with them, which narrows the chemical potentials' range or fixes them.", "With the Fermi level at the valence-band top, the formation energy is 1.82 eV at a charge of +2. By these runs that charge is never stable, and in a larger cell the defect may not keep it.", "When neutral it costs about nothing, so it mixes freely with the host."]}, "run_times": {"this_property": ["Our DFT code, r²SCAN single point (8 atoms, 54 k-points): 4 s on 4 vCPUs (AMD EPYC).", "Our DFT code, HSE06 single point with band energies (8 atoms, 54 k-points, bands at 2 k-points): 17 s on 16 vCPUs (AMD EPYC).", "Our DFT code, r²SCAN single point with band energies (8 atoms, 108 k-points, bands at 4 k-points): 5 s on 4 vCPUs (AMD EPYC).", "Our DFT code, r²SCAN DFPT Γ-point phonons, permittivity and Born charges with their ground state (8 atoms, 5×5×5 k-mesh, 5×5×5 k-mesh for the density and further k-points of its own for the field's response): 19 s on 16 vCPUs (AMD EPYC).", "pydefect, finite-size charge corrections, 13 runs: 2 to 3 s each on 4 vCPUs (AMD EPYC), summing to 27 s.", "Its runs, timed or not, include those on the perfect crystal, and any on an element, but not those behind its hull of competing phases."]}}